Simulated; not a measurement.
{"formula": "C7H6Cl2N4", "space_group": "P2_1/c", "property": "electric field gradients and quadrupole couplings", "method": {"name": "r²SCAN+rVV10", "program": "dft", "known_error": "In our tests on 74 crystals, 83 quadrupole couplings of various elements lay typically 10% from the measured ones, and within 25% four times in five, though small ones can be far off."}, "notes": ["The gradients are for atoms at rest. Vzz is the tensor's principal value of largest size. A coupling is the size of eQVzz/h, for the isotope's tabulated quadrupole moment Q (Stone, IAEA, INDC(NDS)-0833, 2021). A site's number counts its element's sites in the structure's order.", "Our tests had no ²H, and no ¹⁴N in a molecule. Where water or a CH₃, NH₃ or NH₄ group turns, a measured coupling is an average, and can be far smaller.", "The remaining notes are on the crystal's structure and ground state.", "In a crystal of molecules, the gap in r²SCAN+rVV10 was typically 35 to 45% narrower than by G₀W₀ in our tests."], "caution": "Some of these results are doubtful; see the notes after them.", "values": {"sites": {"C1": {"Vzz_1e21_V_per_m2": 4.69, "asymmetry": 0.48}, "C2": {"Vzz_1e21_V_per_m2": 3.26, "asymmetry": 0.39}, "C3": {"Vzz_1e21_V_per_m2": 2.62, "asymmetry": 0.59}, "C4": {"Vzz_1e21_V_per_m2": -1.9, "asymmetry": 0.8}, "C5": {"Vzz_1e21_V_per_m2": -2.47, "asymmetry": 0.27}, "C6": {"Vzz_1e21_V_per_m2": 1.17, "asymmetry": 0.34}, "C7": {"Vzz_1e21_V_per_m2": -2.44, "asymmetry": 0.36}, "H1": {"Vzz_1e21_V_per_m2": 2.83, "asymmetry": 0.05, "isotope": "2H", "quadrupole_coupling_size_MHz": 0.195, "highest_NQR_line_MHz": 0.149}, "H2": {"Vzz_1e21_V_per_m2": 2.57, "asymmetry": 0.06, "isotope": "2H", "quadrupole_coupling_size_MHz": 0.178, "highest_NQR_line_MHz": 0.136}, "H3": {"Vzz_1e21_V_per_m2": 2.7, "asymmetry": 0.05, "isotope": "2H", "quadrupole_coupling_size_MHz": 0.186, "highest_NQR_line_MHz": 0.142}, "H4": {"Vzz_1e21_V_per_m2": 2.58, "asymmetry": 0.05, "isotope": "2H", "quadrupole_coupling_size_MHz": 0.178, "highest_NQR_line_MHz": 0.136}, "H5": {"Vzz_1e21_V_per_m2": 2.74, "asymmetry": 0.04, "isotope": "2H", "quadrupole_coupling_size_MHz": 0.189, "highest_NQR_line_MHz": 0.143}, "H6": {"Vzz_1e21_V_per_m2": 2.8, "asymmetry": 0.04, "isotope": "2H", "quadrupole_coupling_size_MHz": 0.193, "highest_NQR_line_MHz": 0.147}, "N1": {"Vzz_1e21_V_per_m2": -5.07, "asymmetry": 0.98, "isotope": "14N", "quadrupole_coupling_size_MHz": 2.51, "highest_NQR_line_MHz": 2.49}, "N2": {"Vzz_1e21_V_per_m2": -9.74, "asymmetry": 0.7, "isotope": "14N", "quadrupole_coupling_size_MHz": 4.81, "highest_NQR_line_MHz": 4.45}, "N3": {"Vzz_1e21_V_per_m2": -9.55, "asymmetry": 0.26, "isotope": "14N", "quadrupole_coupling_size_MHz": 4.72, "highest_NQR_line_MHz": 3.85}, "N4": {"Vzz_1e21_V_per_m2": -7.98, "asymmetry": 0.73, "isotope": "14N", "quadrupole_coupling_size_MHz": 3.94, "highest_NQR_line_MHz": 3.67}, "Cl1": {"Vzz_1e21_V_per_m2": 36.1, "asymmetry": 0.01, "Vzz_axis": "towards a neighbouring C", "isotope": "35Cl", "quadrupole_coupling_size_MHz": 71.3, "highest_NQR_line_MHz": 35.7}, "Cl2": {"Vzz_1e21_V_per_m2": 35.9, "asymmetry": 0.21, "Vzz_axis": "towards a neighbouring C", "isotope": "35Cl", "quadrupole_coupling_size_MHz": 70.8, "highest_NQR_line_MHz": 35.7}}}, "structure": {"cell": {"a": 4.127, "b": 10.005, "c": 21.21, "beta": 98.42}, "sites": [["C", "4e", 0.0611, 0.0022, 0.418], ["C", "4e", 0.0725, 0.0125, 0.9248], ["C", "4e", 0.1717, 0.0027, 0.1258], ["C", "4e", 0.1542, 0.1389, 0.4378], ["C", "4e", 0.1704, 0.1426, 0.9438], ["C", "4e", 0.2816, 0.1366, 0.1513], ["C", "4e", 0.3112, 0.6176, 0.6553], ["H", "4e", 0.1573, 0.2154, 0.1216], ["H", "4e", 0.1809, 0.5678, 0.9532], ["H", "4e", 0.2032, 0.0113, 0.5908], ["H", "4e", 0.1988, 0.5719, 0.4496], ["H", "4e", 0.2301, 0.1488, 0.2001], ["H", "4e", 0.5456, 0.1496, 0.1531], ["N", "4e", 0.0108, 0.2481, 0.9107], ["N", "4e", 0.2315, 0.74, 0.6387], ["N", "4e", 0.3879, 0.1742, 0.4842], ["N", "4e", 0.4001, 0.19, 0.9887], ["Cl", "4e", 0.2059, 0.5389, 0.8433], ["Cl", "4e", 0.3892, 0.1036, 0.7794]], "relaxed_in": "r²SCAN+rVV10", "starting_structure": "a measured one from the Crystallography Open Database"}, "ground_state": {"method": "r²SCAN+rVV10", "program": "dft", "energy_above_hull_meV_per_atom": 360, "magnetic_order": "none"}, "notes_on_the_results": {"notes": ["By Löwdin's projections, Cl1's p orbital along the axis of Vzz holds 1.28 electrons, and the two across it 1.96 each on average; Cl2's p orbital along the axis of Vzz holds 1.25 electrons, and the two across it 1.92 each on average. These counts move charge from anions to cations, so they compare only between sites with like neighbours, and to about 0.03 electron. In our tests such counts followed large changes of a gradient, but not always those of about 10%.", "Where the asymmetry is near 1, Vzz's sign and axis say little.", "The remaining notes are on the crystal's structure and ground state.", "Its volume ends 6% smaller than in the measured structure from which it began. The calculation leaves out thermal and zero-point expansion."]}, "run_times": {"this_property": ["r²SCAN+rVV10 single point with electric field gradients (76 atoms, 48 k-points): 30 s on 16 vCPUs (Intel Xeon).", "r²SCAN+rVV10 single point (76 atoms, 48 k-points): 60 s on 16 vCPUs (Intel Xeon).", "Together these used 24 vCPU-minutes."]}}